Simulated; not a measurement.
{"formula": "Hf3Mn2Pt", "space_group": "P4/mmm", "property": "electric field gradients and quadrupole couplings", "method": {"name": "r²SCAN", "program": "dft", "known_error": "These runs use's own PAW data, which differ from the ground state's."}, "notes": ["The gradients are for atoms at rest. Vzz is the tensor's principal value of largest size. A coupling is the size of eQVzz/h, for the isotope's tabulated quadrupole moment Q (Stone, IAEA, INDC(NDS)-0833, 2021). A site's number counts its element's sites in the structure's order.", "Spin–orbit coupling is left out, which can move the gradients at and beside Hf and Pt. In our tests it moved some heavy elements' by next to nothing, and Bi's in Bi₂Se₃ by over half.", "We haven't compared a gradient at Pt with measurement, so the known error doesn't cover it."], "caution": "Some of these results are doubtful; see the notes after them.", "values": {"sites": {"Hf1": {"Vzz_1e21_V_per_m2": -4.75, "asymmetry": 0.0, "isotope": "177Hf", "quadrupole_coupling_size_MHz": 387, "highest_NQR_line_MHz": 82.9}, "Hf2": {"Vzz_1e21_V_per_m2": 8.83, "asymmetry": 0.0, "isotope": "177Hf", "quadrupole_coupling_size_MHz": 720, "highest_NQR_line_MHz": 154}, "Mn": {"Vzz_1e21_V_per_m2": 1.97, "asymmetry": 0.0, "isotope": "55Mn", "quadrupole_coupling_size_MHz": 15.7, "highest_NQR_line_MHz": 4.72}, "Pt": {"Vzz_1e21_V_per_m2": -27.3, "asymmetry": 0.0, "Vzz_axis": "along c (towards a neighbouring Mn)"}}}, "structure": {"cell": {"a": 3.209, "c": 9.536}, "sites": [["Hf", "1a", 0, 0, 0], ["Hf", "2g", 0, 0, 0.3193], ["Mn", "2h", 0.5, 0.5, 0.1697], ["Pt", "1d", 0.5, 0.5, 0.5]], "relaxed_in": "r²SCAN", "starting_structure": "a calculated one from the Alexandria database"}, "ground_state": {"method": "r²SCAN", "program": "dft", "energy_above_hull_meV_per_atom": 113, "magnetic_order": "none"}, "notes_on_the_results": {"notes": ["By Löwdin's projections in the DFT code, Pt's d orbitals hold 8.92 electrons, and dxy + dx²−y² − (dxz + dyz)/2 − dz² is +0.09, with z along the axis of Vzz. These counts move charge from anions to cations, so they compare only between sites with like neighbours, and to about 0.03 electron. A positive imbalance makes Vzz more positive, but uneven p orbitals, which aren't counted, often outweigh it.", "The gradient at Pt is what is left of large parts that cancel.", "At Hf1, Hf2 and Mn, a coarser mesh of k-points may change the gradient by up to a quarter, or by 0.04 × 10²¹ V/m² where it is small."]}, "run_times": {"this_property": ["r²SCAN single point with electric field gradients (6 atoms, 3,888 k-points): 2.2 min on 4 vCPUs (Intel Xeon).", "r²SCAN single point with electric field gradients on a coarser k-mesh as a check (6 atoms, 1,960 k-points): 99 s on 4 vCPUs (Intel Xeon).", "r²SCAN single point (6 atoms, 968 k-points): 31 s on 4 vCPUs (AMD EPYC).", "Together these used 18 vCPU-minutes."]}}